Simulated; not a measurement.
{"formula": "Ru2Ge3", "space_group": "P-4c2", "property": "relaxed structure and ground state", "method": {"name": "SCAN", "program": "VASP 6.6.1", "in_general": "The crystal is relaxed with density functional theory in VASP, a plane-wave PAW code, using SCAN, a meta-GGA functional, with spin. DFT starts from a learned potential's guess (PET-MAD or PET-OMat) where that lies near the starting structure, and from the starting structure too where the guess goes far. A few collinear magnetic orders are tried wherever a moment survives, and the relaxation keeps the starting symmetry unless such an order lowers it. All this is at 0 K, for perfectly ordered crystals, without zero-point energy, spin–orbit coupling, a Hubbard U or long-range dispersion forces. VASP gives the energies, forces and stresses, and our own optimiser moves the atoms and the cell, with the stress corrected for the finite cutoff."}, "structure": {"cell": {"a": 5.703, "c": 9.217}, "sites": [["Ru", "2a", 0, 0, 0.25], ["Ru", "2d", 0.5, 0.5, 0], ["Ru", "4i", 0, 0.5, 0.1234], ["Ge", "4e", 0.3262, 0.3262, 0.25], ["Ge", "8j", 0.1518, 0.2821, 0.9143]], "relaxed_in": "SCAN", "starting_structure": "a calculated one from the Materials Project", "before_relaxation": {"space_group": "P-4c2", "cell": {"a": 5.739, "c": 9.28}, "sites": [["Ru", "2a", 0, 0, 0.25], ["Ru", "2d", 0.5, 0.5, 0], ["Ru", "4i", 0, 0.5, 0.1235], ["Ge", "4e", 0.3267, 0.3267, 0.25], ["Ge", "8j", 0.1515, 0.2824, 0.9144]]}}, "values": {"volume_Å3_per_atom": 14.99, "density_g_per_cm3": 9.31, "formation_energy_eV_per_atom": -0.414, "band_gap_eV": 0.42, "least_direct_gap_eV": 0.42, "magnetic_order": "none"}, "notes_on_the_results": {"notes": ["Relaxed Ru₂Ge₃: space group P-4c2, 20 atoms in the primitive cell, 14.99 Å³ per atom, 9.31 g/cm³", "Neighbours: Ru1 has 6 Ge (4 at 2.37 and 2 at 2.63 Å) and 4 Ru at 3.08 Å. Ru2 has 8 Ge (4 at 2.47 and 4 at 2.70 Å) and 4 Ru at 3.07 Å. Ru3 has 8 Ge (6 at 2.41 to 2.58 and 2 at 3.08 Å) and 4 Ru (2 at 3.07 and 2 at 3.08 Å). Ge1 has 5 Ru (2 at 2.41, 1 at 2.63 and 2 at 2.70 Å) and 3 Ge (1 at 2.80 and 2 at 2.88 Å). Ge2 has 5 Ru (4 at 2.37 to 2.58 and 1 at 3.08 Å) and 4 Ge (1 at 2.88 and 3 at 3.03 Å).", "Formation energy: −0.414 eV per atom, from hcp Ru (space group P6_3/mmc) and Ge (space group Fd-3m).", "Magnetism: no moments survive from a start with parallel spins.", "Band gap (SCAN): 0.42 eV, direct, at Γ."]}, "run_times": {"this_calculation": ["VASP, SCAN single point (20 atoms, 16 k-points, spin-polarised, light settings): 9.8 min on 4 vCPUs (AMD EPYC).", "VASP, SCAN single point (20 atoms, 64 k-points): 8.1 min on 16 vCPUs (AMD EPYC).", "The learned potential PET-OMat, finite-difference Hessian to precondition DFT's relaxation (20 atoms): 8 s on 4 vCPUs (Intel Xeon).", "VASP, SCAN relaxation (20 atoms, 36 k-points, 4 steps): 15 min on 16 vCPUs (AMD EPYC).", "VASP, SCAN single point with band energies (20 atoms, 64 k-points, bands at 81 k-points): 21 min on 16 vCPUs (AMD EPYC).", "Together these used 13 vCPU-hours."]}}